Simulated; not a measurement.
{"formula": "MgZn2Te3", "space_group": "Cc", "property": "band gap", "method": {"name": "HSE06, without phonons or spin–orbit coupling, but for the values that name the coupling", "program": "dft", "known_error": "In our tests on 150 semiconductors to which it gave 1 to 4 eV, HSE06 missed the measured gap by 0.3 eV on average, and was up to about 1 eV too narrow in ionic ones."}, "notes": ["The change that spin–orbit coupling makes to the gap is from HSE06 made self-consistent with it.", "In our tests on 16 gaps under 4 eV, HSE06 with the coupling was 0.2 eV narrower than measured on average, and it can be 1 eV narrower in an ionic crystal."], "structure": {"cell": {"a": 7.594, "b": 13.187, "c": 7.57, "beta": 109.24}, "sites": [["Mg", "4a", 0, 0.0854, 0], ["Zn", "4a", 0.0005, 0.2537, 0.4993], ["Zn", "4a", 0.0011, 0.417, -0.0005], ["Te", "4a", 0.3681, 0.4094, 0.1139], ["Te", "4a", 0.3702, 0.2424, 0.6284], ["Te", "4a", 0.3875, 0.082, 0.1295]], "relaxed_in": "r²SCAN+rVV10", "starting_structure": "a calculated one from the Alexandria database"}, "values": {"band_gap_eV": 2.59, "gap_type": "direct", "valence_top_at": "Γ", "conduction_bottom_at": "Γ", "least_direct_gap_eV": 2.59, "band_gap_with_spin_orbit_eV": 2.29, "least_direct_gap_with_spin_orbit_eV": 2.29}, "ground_state": {"method": "r²SCAN+rVV10", "program": "dft", "energy_above_hull_meV_per_atom": 15, "band_gap_eV": 2.17, "band_gap_with_spin_orbit_eV": 1.92, "magnetic_order": "none"}, "run_times": {"this_property": ["HSE06 single point with band energies (12 atoms, 3×3×3 k-mesh, bands at 3 k-points): 28 s on 16 vCPUs (AMD EPYC).", "HSE06 single point (12 atoms, 18 k-points): 11 s on 16 vCPUs (AMD EPYC).", "HSE06+SOC single point (12 atoms, 18 k-points): 85 s on 16 vCPUs (AMD EPYC).", "Together these used 33 vCPU-minutes."]}}